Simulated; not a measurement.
{"formula": "Zr4CN", "space_group": "Imma", "property": "surface energy and work function", "of": {"face": "(0 1 1)", "terminations": ["4 Zr, with C2N at 1.31 Å beneath it as cut", "N, with 4 Zr at 1.38 Å beneath it as cut"]}, "method": {"name": "r²SCAN on a slab", "program": "dft", "known_error": "In our r²SCAN tests on four faces of Fe and Ni, work functions were 0.25 to 1.0 eV too low, and Fe's mean surface energy matched measurement; other magnets' are untested."}, "notes": ["The slab was started in the crystal's magnetic order, and no other was tried at the face.", "The surface stress is rough: in our test on one face of a metal, it went from 0.8 to 1.9 N/m with the mesh and the thickness.", "The cut breaks 31.9 Zr–Zr (3.28 to 3.43 Å) and 8.0 Zr–N (2.27 to 2.28 Å) bonds per nm², for the two new faces together.", "The slab's two sides differ, so its energy and stress are their means, and any pair of numbers is in the order of the terminations.", "The slab is bare and stoichiometric. A learned potential (PET-OMat) chose its cut and starting positions, from which r²SCAN relaxed it, with its middle held. A reconstruction may have been missed, and no other thickness was tried."], "caution": "The crystal's structure or ground state is in some doubt; see the notes after the results.", "structure": {"cell": {"a": 6.603, "b": 6.585, "c": 9.294}, "sites": [["Zr", "8h", 0, 0.0087, 0.2447], ["Zr", "8i", 0.2367, 0.25, 0.0049], ["C", "4c", 0.25, 0.25, 0.25], ["N", "4a", 0, 0, 0]], "relaxed_in": "r²SCAN", "starting_structure": "a calculated one from the Alexandria database", "slab": {"atoms": 24, "thickness_A": 10.7, "surface_cell": {"a": 6.58, "b": 6.58, "gamma": 119.8}}}, "values": {"mean_surface_energy_J_per_m2": 1.88, "work_function_eV": [3.9, 4.52], "mean_tensile_surface_stress_averaged_over_directions_N_per_m": 0.4, "outer_atoms_move_out_from_slab_middle_A": [{"Zr": -0.03}, {"N": -0.31}]}, "ground_state": {"method": "r²SCAN", "program": "dft", "energy_above_hull_meV_per_atom": 42, "magnetic_order": "ferromagnetic", "kind_of_order_is_decided_in_this_method": false}, "notes_on_the_results": {"notes": ["Another cut of this face gives 1.88 J/m².", "The remaining notes are on the crystal's structure and ground state.", "Another structure of this formula, one from Alexandria in space group I4_1md, lies 8 meV per atom below the crystal.", "The magnetic order is undecided, since the lowest states are too close to rank with confidence. DFT often gives a metal weak moments that the real one lacks, so this one's may not be real."]}, "run_times": {"this_property": ["The learned potential PET-OMat, first guess at the structure, which DFT may not use (12 atoms): 9 s on 4 vCPUs (Intel Xeon).", "The learned potential PET-OMat, screening and relaxations of candidate slabs, 3 runs (at most 96 atoms): from 40 s (1 face) to 4.4 min (12 faces) on 16 vCPUs (AMD EPYC), summing to 5.8 min.", "r²SCAN relaxation in a fixed cell, 5 runs (spin-polarised, cell with vacuum): from 67 s (24 atoms, 36 k-points, 5 steps) to 5.7 min (48 atoms, 24 k-points, 7 steps) on 16 vCPUs, summing to 14 min.", "r²SCAN single point, 10 runs (spin-polarised): from 43 s (12 atoms, 1,053 k-points) to 7.8 min (48 atoms, 45 k-points, cell with vacuum) on 16 vCPUs, summing to 32 min.", "Together these used 14 vCPU-hours.", "These runs were for 5 cuts of its faces together."]}}